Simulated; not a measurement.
{"formula": "Cr2Ti2O7", "space_group": "C2/m", "property": "band gap and magnetic moments under pressure", "method": {"name": "r²SCAN+U (U = 1 eV on Cr and 1.4 eV on Ti), from cells of slightly less and more volume with the shape and atoms relaxed, at 0 K", "program": "dft", "known_error": "In our tests of r²SCAN on nine mostly stiff crystals without moments, the gap's dE/d ln V was on average 1.0 eV from the measured one and its dE/dP 7 meV per GPa, though a soft crystal's error per GPa can be many times that, and those tests say nothing of a magnet's slopes."}, "notes": ["The remaining notes are on the crystal's structure and ground state.", "In our tests on oxides, the gap in r²SCAN with a U missed measured ones by 0.5 eV on average, and was about as often too wide as too narrow.", "r²SCAN+U can choose the wrong magnetic order, or give one to a crystal that really has none."], "caution": "Some of these results are doubtful; see the notes after them.", "structure": {"cell": {"a": 6.082, "b": 8.66, "c": 5.115, "beta": 98.73}, "sites": [["Cr", "4g", 0, 0.3182, 0], ["Ti", "4i", 0.2586, 0, 0.3872], ["O", "2c", 0, 0, 0.5], ["O", "4i", 0.4232, 0, 0.7428], ["O", "8j", 0.2283, 0.1779, 0.1932]], "relaxed_in": "r²SCAN+U (U = 1 eV on Cr and 1.4 eV on Ti)", "starting_structure": "a calculated one from the Alexandria database"}, "values": {"gap_slope_with_pressure_meV_per_GPa": -0.9, "gap_slope_with_log_volume_eV": 0.14, "least_direct_gap_slope_with_log_volume_eV": null, "log_moment_slope_with_log_volume": 0.23, "hydrostatic_bulk_modulus_GPa": 156}, "ground_state": {"method": "r²SCAN+U", "program": "dft", "energy_above_hull_meV_per_atom": 152, "band_gap_eV": 2.53, "magnetic_order": "antiferromagnetic"}, "notes_on_the_results": {"notes": ["With 2% less and more volume (steps of 0.02 in ln V), and the shape and atoms relaxed, in the same magnetic order, the pressure changes by +3.22 and −3.03 GPa, which is a bulk modulus of 156 GPa. Each 1% of volume changes a by 0.20%, b by 0.48% and c by 0.34%, and the angles too.", "The r²SCAN+U gap changes by −6 meV when squeezed and by 0 meV when stretched, so dE/d ln V is 0.14 eV and dE/dP is −0.9 meV per GPa. The two sides differ, so that slope is rough.", "The least direct gap changes by −25 meV when squeezed and by +14 meV when stretched. Those make no single slope. The squeezed side alone gives a dE/d ln V of 1.24 eV and the stretched side 0.71, and neither counts as a result.", "The integral of the spin density's size, which is 0.56 μB per atom, changes by −0.44% when squeezed and by +0.46% when stretched, so d ln m/d ln V is 0.23.", "A slope of under 1 eV in the volume is within the method's error, so even its sign is unsure.", "The remaining notes are on the crystal's structure and ground state.", "In rougher runs, whose k-points may differ, another magnetic order lies only 1.7 meV per Cr above the one that is given, and has a gap in r²SCAN+U that is about 0.3 eV narrower."]}, "run_times": {"this_property": ["r²SCAN+U relaxation in a fixed cell, 7 runs (11 atoms, 288 k-points, spin-polarised): from 20 s (2 steps) to 88 s (5 steps) on 16 vCPUs (Intel Xeon), summing to 5.0 min.", "r²SCAN+U single point with band energies, 3 runs (11 atoms, 288 k-points, bands at 76 k-points, spin-polarised): 18 to 26 s each on 16 vCPUs (Intel Xeon), summing to 66 s.", "Together these used 98 vCPU-minutes."]}}